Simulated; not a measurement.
{"material": "amorphous Hf₀.₇Sr₀.₃O₁.₀₃N₀.₄₄ on GaN", "family": "amorphous insulators on GaN and silicon carbide", "design": {"channel": "GaN", "host": "Hf", "guest": "Sr", "share": 0.3, "nitrogen": 0.3}, "what": "one cell of amorphous Hf₀.₇Sr₀.₃O₁.₀₃N₀.₄₄", "formula": "Hf28Sr12N18O41", "method": "Quenched from the melt with the learned potential PET-MAD, which also gave the vibrations, and relaxed with its cell in r²SCAN (our DFT code). The gap with vibrations is from one snapshot, so its difference from the gap at rest is noisy. A gap is at Γ. It passes over one filled level for every 20 anions, and up to as many empty ones that are spread over fewer than ten atoms. The optical permittivity is from r²SCAN in VASP.", "check_against_measurements": {"summary": "Barriers for holes were compared with 18 photoemission values from three groups, mostly of simple oxides on GaN. A change of insulator within one group's values was 0.63 eV off, against 1.03 eV for predicting no change, but among the metal oxides alone it was hardly better than predicting no change. Barriers for electrons failed the same check (1.6 eV off, no better than no change), and oxynitrides, the interface's own dipole and the other properties are unchecked.", "properties": {"barrier for holes": {"bar": "missed, with an error in a change of 0.63 eV, where 0.5 was allowed and predicting no change gives 1.03", "least_change_taken_as_resolved": "0.65 eV"}}, "failed": {"barrier for electrons": "an error in a change of 1.63 eV, against a bar of 0.50 and 1.60 for predicting no change"}}, "known_limit": "Against 12 measured cases on GaN and SiC, ten of this method's conduction edges were within about 0.8 eV, as often high as low. MgO's was about 3 eV too low, and that of an oxide of Al and Ti 1.5 eV too high. So a change in the barrier for electrons between insulators was no better than predicting none.", "caveats": ["By our own rule, a cell is partly crystallised if its cations' strongest Bragg peak is over half a perfect crystal's. Glassy ones have 0.15 to 0.4 of it, and some lie between.", "The hybrid's gaps of these glasses can miss those of real films by about 2 eV either way. Silica's is 9.9 eV against a measured 8.9 (Afanas'ev and Stesmans, 2000), and MgO's barriers on GaN are 2.3 eV for holes and 0.1 for electrons, against a measured 1.2 and 2.8 (Supardan and colleagues, 2019)."], "quench_ps": 13.8, "partly_crystallised": false, "density_g_cm3": 7.84, "optical_permittivity_zz": 4.473, "gap_ev": {"r2scan": 3.248, "hse06": 4.051, "dielectric_dependent_pbe0": 4.574, "dielectric_dependent_pbe0_with_vibrations": 4.31}, "cations": {"Hf": {"anions_around": 5.429, "median_bond_angstrom": 2.115}, "Sr": {"anions_around": 6.333, "median_bond_angstrom": 2.597}}, "largest_force_left_ev_angstrom": 0.047, "structure_from_learned_potential": {"lattice_angstrom": [[11.406, 0.0, 0.0], [0.0, 11.406, 0.0], [0.0, 0.0, 11.406]], "sites_fractional": [["O", 0.0923, 0.9848, 0.9676], ["Hf", 0.2105, 0.1299, 0.6016], ["Hf", 0.2458, 0.7101, 0.146], ["O", 0.9436, 0.7272, 0.9329], ["N", 0.6911, 0.7753, 0.9431], ["Sr", 0.204, 0.5223, 0.4181], ["O", 0.7532, 0.0971, 0.629], ["Hf", 0.4286, 0.0694, 0.8564], ["Sr", 0.8147, 0.5974, 0.2334], ["N", 0.7767, 0.6166, 0.7118], ["Hf", 0.8717, 0.503, 0.5133], ["O", 0.8829, 0.4817, 0.0787], ["O", 0.2481, 0.5681, 0.794], ["O", 0.2566, 0.0414, 0.773], ["N", 0.855, 0.0087, 0.0244], ["Hf", 0.0999, 0.634, 0.8868], ["O", 0.0213, 0.5655, 0.5836], ["O", 0.7068, 0.0574, 0.2032], ["Hf", 0.0525, 0.7346, 0.5994], ["O", 0.6633, 0.2552, 0.0904], ["O", 0.0028, 0.4897, 0.8463], ["Hf", 0.7052, 0.9152, 0.0706], ["O", 0.5705, 0.817, 0.1495], ["O", 0.8241, 0.8055, 0.1532], ["Sr", 0.4358, 0.9944, 0.1607], ["O", 0.1877, 0.0101, 0.474], ["O", 0.0446, 0.1009, 0.6785], ["N", 0.5701, 0.9863, 0.9517], ["Hf", 0.8572, 0.4291, 0.9235], ["Sr", 0.5182, 0.7616, 0.3411], ["Hf", 0.5708, 0.6749, 0.048], ["Sr", 0.0903, 0.3958, 0.6816], ["N", 0.8754, 0.2556, 0.9365], ["O", 0.3045, 0.3822, 0.2601], ["O", 0.619, 0.5512, 0.1558], ["O", 0.1939, 0.5439, 0.0104], ["O", 0.437, 0.5749, 0.3568], ["Hf", 0.7311, 0.7415, 0.5578], ["O", 0.5047, 0.6489, 0.8679], ["O", 0.3664, 0.8522, 0.8908], ["N", 0.5394, 0.3589, 0.3264], ["Hf", 0.9548, 0.2652, 0.4162], ["Hf", 0.4206, 0.3086, 0.6714], ["O", 0.4835, 0.9625, 0.7276], ["Sr", 0.1151, 0.0782, 0.2751], ["Hf", 0.3026, 0.2585, 0.1116], ["Hf", 0.8383, 0.1719, 0.091], ["O", 0.4612, 0.4351, 0.8111], ["Hf", 0.912, 0.0062, 0.615], ["Sr", 0.0847, 0.1708, 0.8862], ["O", 0.679, 0.4467, 0.893], ["Hf", 0.7309, 0.2626, 0.5746], ["O", 0.5179, 0.1228, 0.3446], ["N", 0.9521, 0.4419, 0.3703], ["Hf", 0.9783, 0.8733, 0.0571], ["Sr", 0.7386, 0.0887, 0.8386], ["O", 0.2535, 0.2762, 0.7226], ["N", 0.1252, 0.7727, 0.7585], ["N", 0.5245, 0.2111, 0.8105], ["N", 0.8853, 0.3362, 0.5825], ["Hf", 0.3568, 0.5312, 0.9312], ["Hf", 0.815, 0.7682, 0.8161], ["O", 0.6726, 0.8565, 0.4423], ["Sr", 0.8488, 0.9258, 0.3343], ["N", 0.193, 0.7251, 0.5013], ["Hf", 0.5595, 0.3251, 0.9434], ["O", 0.0334, 0.9024, 0.2141], ["Hf", 0.6416, 0.2164, 0.2736], ["Hf", 0.5457, 0.8428, 0.8402], ["Sr", 0.5472, 0.0068, 0.5389], ["Hf", 0.6162, 0.5366, 0.7391], ["Hf", 0.2613, 0.8615, 0.4183], ["Hf", 0.4534, 0.4804, 0.2075], ["N", 0.307, 0.8423, 0.2481], ["N", 0.3864, 0.1738, 0.5519], ["N", 0.9004, 0.826, 0.5501], ["O", 0.4103, 0.8541, 0.4975], ["Hf", 0.5537, 0.493, 0.4714], ["O", 0.1504, 0.6132, 0.2435], ["N", 0.4009, 0.6261, 0.091], ["Hf", 0.3936, 0.2559, 0.3885], ["N", 0.42, 0.3838, 0.0401], ["N", 0.611, 0.3888, 0.6184], ["O", 0.3531, 0.123, 0.0113], ["O", 0.3857, 0.4071, 0.5194], ["Hf", 0.199, 0.8955, 0.8639], ["O", 0.5325, 0.6201, 0.6041], ["O", 0.6645, 0.8248, 0.7042], ["O", 0.1241, 0.254, 0.4847], ["O", 0.9391, 0.2111, 0.2328], ["Sr", 0.3485, 0.7204, 0.6637], ["O", 0.8697, 0.9326, 0.7751], ["O", 0.1513, 0.773, 0.0073], ["Sr", 0.0661, 0.4348, 0.1637], ["O", 0.3123, 0.1568, 0.2566], ["O", 0.7546, 0.2413, 0.4034], ["N", 0.719, 0.5862, 0.4461], ["O", 0.9346, 0.0822, 0.4529], ["O", 0.1426, 0.2618, 0.0701]]}, "structure_after_r2scan": {"lattice_angstrom": [[11.343, -0.307, -0.161], [-0.307, 11.511, -0.103], [-0.161, -0.103, 11.297]], "sites_fractional": [["O", 0.1169, 0.9801, 0.0003], ["Hf", 0.2024, 0.1355, 0.5899], ["Hf", 0.25, 0.6927, 0.1415], ["O", 0.9478, 0.734, 0.9317], ["N", 0.699, 0.7787, 0.9422], ["Sr", 0.2015, 0.5147, 0.4192], ["O", 0.7456, 0.0939, 0.6212], ["Hf", 0.4343, 0.0637, 0.845], ["Sr", 0.8322, 0.5956, 0.2488], ["N", 0.7742, 0.6244, 0.7157], ["Hf", 0.8652, 0.5029, 0.5374], ["O", 0.8806, 0.4751, 0.0913], ["O", 0.2419, 0.5637, 0.7872], ["O", 0.2556, 0.0414, 0.7885], ["N", 0.8815, 0.0156, 0.0427], ["Hf", 0.1002, 0.6353, 0.8826], ["O", 0.0121, 0.5726, 0.6194], ["O", 0.7104, 0.0666, 0.1953], ["Hf", 0.0496, 0.7397, 0.6044], ["O", 0.6577, 0.2597, 0.0866], ["O", 0.9933, 0.4905, 0.858], ["Hf", 0.7165, 0.9219, 0.0672], ["O", 0.5818, 0.825, 0.1482], ["O", 0.8308, 0.8067, 0.1527], ["Sr", 0.431, 0.9853, 0.1416], ["O", 0.1787, 0.0058, 0.4667], ["O", 0.0429, 0.1078, 0.6723], ["N", 0.5896, 0.9892, 0.9417], ["Hf", 0.8485, 0.4258, 0.9329], ["Sr", 0.5026, 0.7643, 0.3333], ["Hf", 0.582, 0.6773, 0.0536], ["Sr", 0.0906, 0.3933, 0.7023], ["N", 0.8694, 0.2557, 0.9405], ["O", 0.3038, 0.374, 0.2494], ["O", 0.6263, 0.5602, 0.1665], ["O", 0.1975, 0.5457, 0.0049], ["O", 0.4354, 0.5716, 0.356], ["Hf", 0.7206, 0.7403, 0.5601], ["O", 0.502, 0.6521, 0.8687], ["O", 0.376, 0.8769, 0.9295], ["N", 0.5402, 0.3596, 0.3224], ["Hf", 0.9484, 0.2737, 0.4211], ["Hf", 0.4226, 0.3064, 0.6618], ["O", 0.4618, 0.9346, 0.7229], ["Sr", 0.1031, 0.0873, 0.2783], ["Hf", 0.3054, 0.2561, 0.1001], ["Hf", 0.8388, 0.1759, 0.0987], ["O", 0.4558, 0.4297, 0.8062], ["Hf", 0.9036, 0.0094, 0.6106], ["Sr", 0.0476, 0.1326, 0.8893], ["O", 0.6715, 0.4424, 0.896], ["Hf", 0.7218, 0.2601, 0.5761], ["O", 0.5126, 0.1231, 0.3337], ["N", 0.9531, 0.4497, 0.3943], ["Hf", 0.9905, 0.8664, 0.0753], ["Sr", 0.7405, 0.0986, 0.8319], ["O", 0.2555, 0.2758, 0.7087], ["N", 0.138, 0.7771, 0.7615], ["N", 0.5321, 0.2049, 0.7886], ["N", 0.8799, 0.3321, 0.5955], ["Hf", 0.3591, 0.53, 0.9244], ["Hf", 0.8214, 0.78, 0.8158], ["O", 0.6631, 0.8553, 0.447], ["Sr", 0.8406, 0.9189, 0.3389], ["N", 0.1772, 0.7212, 0.4938], ["Hf", 0.5469, 0.3128, 0.9424], ["O", 0.0475, 0.8889, 0.24], ["Hf", 0.6364, 0.221, 0.2675], ["Hf", 0.5507, 0.8408, 0.8422], ["Sr", 0.5334, 0.0031, 0.5369], ["Hf", 0.6155, 0.5373, 0.7433], ["Hf", 0.2364, 0.8565, 0.3977], ["Hf", 0.4581, 0.48, 0.2037], ["N", 0.3119, 0.8307, 0.2392], ["N", 0.3832, 0.1689, 0.5411], ["N", 0.8952, 0.8283, 0.5588], ["O", 0.3888, 0.8555, 0.4818], ["Hf", 0.5564, 0.4956, 0.4689], ["O", 0.1505, 0.5989, 0.2411], ["N", 0.4111, 0.6249, 0.091], ["Hf", 0.3902, 0.2514, 0.3786], ["N", 0.4178, 0.3912, 0.0348], ["N", 0.6165, 0.3967, 0.6159], ["O", 0.4091, 0.1542, 0.002], ["O", 0.3885, 0.4006, 0.5104], ["Hf", 0.2097, 0.8972, 0.8822], ["O", 0.5382, 0.6249, 0.6031], ["O", 0.6676, 0.8347, 0.7084], ["O", 0.1246, 0.252, 0.4734], ["O", 0.9472, 0.2307, 0.2345], ["Sr", 0.3466, 0.7283, 0.6475], ["O", 0.8808, 0.9516, 0.7828], ["O", 0.1522, 0.7655, 0.0127], ["Sr", 0.0714, 0.4202, 0.1504], ["O", 0.3045, 0.1492, 0.2407], ["O", 0.752, 0.2442, 0.4033], ["N", 0.7243, 0.5876, 0.45], ["O", 0.9267, 0.085, 0.4482], ["O", 0.1485, 0.2558, 0.0416]]}, "run_times": ["r²SCAN and HSE06 on the channel's crystal in our DFT code (4 atoms): 11 s on 16 vCPUs (Intel Xeon).", "melt, quench and vibrations of the glass with PET-MAD, 6 runs (99 atoms): 633 to 1,628 s each on 4 vCPUs (AMD EPYC, Intel Xeon).", "r²SCAN relaxation of the glass in our DFT code, 6 runs (99 atoms): 252 to 571 s each on 16 vCPUs (Intel Xeon).", "levels of the glass in our DFT code, once with HSE06 and twice with dielectric-dependent PBE0, 6 runs (99 atoms): 800 to 1,305 s each on 16 vCPUs (Intel Xeon).", "melt and quench of the insulator on the channel with PET-MAD, 10 runs (285 atoms): 949 to 1,520 s each on 16 vCPUs (AMD EPYC).", "r²SCAN relaxation of the stack in our DFT code, 10 runs (375 atoms): 633 to 1,257 s each on 16 vCPUs (Intel Xeon)."]}